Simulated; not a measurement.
{"formula": "K4Au2SbAs", "space_group": "Amm2", "property": "band gap", "method": {"name": "HSE06, without phonons or spin–orbit coupling, but for the values that name the coupling", "program": "dft", "known_error": "In our tests on 150 semiconductors to which it gave 1 to 4 eV, HSE06 missed the measured gap by 0.3 eV on average, and was up to about 1 eV too narrow in ionic ones."}, "notes": ["The change that spin–orbit coupling makes to the gap is from HSE06 made self-consistent with it.", "In our tests on 16 gaps under 4 eV, HSE06 with the coupling was 0.2 eV narrower than measured on average, and it can be 1 eV narrower in an ionic crystal.", "Coordinates of k are in the reciprocal axes of the conventional cell."], "structure": {"cell": {"a": 6.347, "b": 10.125, "c": 7.686}, "sites": [["K", "4d", 0, 0.1658, 0], ["K", "4e", 0.5, 0.1763, 0.3188], ["Au", "4c", 0.2638, 0, 0.6749], ["Sb", "2a", 0, 0, 0.4071], ["As", "2b", 0.5, 0, 0.9358]], "relaxed_in": "r²SCAN+rVV10", "starting_structure": "a calculated one from the Open Quantum Materials Database"}, "values": {"band_gap_eV": 1.51, "gap_type": "indirect", "valence_top_at": "zone-boundary point k = (0, 1, 0)", "conduction_bottom_at": "Γ", "least_direct_gap_eV": 1.58, "least_direct_gap_at": "Γ", "band_gap_with_spin_orbit_eV": 1.42, "least_direct_gap_with_spin_orbit_eV": 1.49}, "ground_state": {"method": "r²SCAN+rVV10", "program": "dft", "energy_above_hull_meV_per_atom": 3, "band_gap_eV": 1.21, "band_gap_with_spin_orbit_eV": 1.1, "magnetic_order": "none"}, "run_times": {"this_property": ["HSE06 single point with band energies, 2 runs (8 atoms): 15 s (3×3×3 k-mesh, bands at 1 k-point) and 44 s (105 k-points, bands at 4 k-points) on 16 vCPUs (Intel Xeon).", "HSE06+SOC single point with band energies (8 atoms, 3×3×3 k-mesh, bands at 1 k-point): 89 s on 16 vCPUs (Intel Xeon).", "Together these used 39 vCPU-minutes."]}}